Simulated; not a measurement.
{"formula": "GaVO4", "space_group": "Cmcm", "property": "point defect", "of": {"defect": "interstitial V"}, "method": {"name": "HSE06 supercell at one k-point, with the atoms held where r²SCAN left them after a search in PBEsol, and corrected for its size", "program": "VASP 6.6.1, with our DFT code for the band gap and the permittivities, and pydefect 0.10.1 for the correction", "known_error": "This sort of defect wasn't checked systematically, but donors' levels deeper than 0.1 eV were 0.3 eV from measured ones on average, and anion vacancies' 0.5 eV."}, "notes": ["Charges from +5 to −1 were calculated, in a supercell of 96 atoms whose images lie 11.2 Å apart. There, at one mean-value k-point, away from Γ, VASP relaxed 38 defect structures with PBEsol, and then, with r²SCAN, the best at each charge that the defect held. A relaxation stops, often at its first step in the second functional, once it is predicted to gain under 4 meV more in the first or 8 meV in the second, and that gain is counted. One that runs out of steps may have up to 50 meV left. The size correction (after Kumagai and Oba) uses a static permittivity of 8.9 to 12.8 by axis.", "Only its likeliest places were calculated, so a lower one may have been missed. Only the nearest neighbours are listed, so longer bonds may be left out.", "The remaining notes are on the crystal's structure and ground state.", "In our tests on thirteen oxides of pentavalent V, the gap in r²SCAN was from 13% narrower than the measured one to 30% wider, and more often wider."], "caution": "Some of these results are doubtful; see the notes after them.", "structure": {"cell": {"a": 5.576, "b": 8.194, "c": 6.017}, "sites": [["Ga", "4a", 0, 0, 0], ["V", "4c", 0, 0.3579, 0.25], ["O", "8f", 0, 0.238, 0.0297], ["O", "8g", 0.2338, 0.9794, 0.25]], "relaxed_in": "r²SCAN", "starting_structure": "a calculated one from the Alexandria database"}, "values": {"host_band_gap_eV": 4.76, "stable_charges": [5, 4, 2, 1, 0, -1], "transition_levels": [{"charges": "+5/+4", "above_valence_band_eV": 0.6, "below_conduction_band_eV": 4.16}, {"charges": "+4/+2", "above_valence_band_eV": 1.71, "below_conduction_band_eV": 3.06}, {"charges": "+2/+1", "above_valence_band_eV": 2.37, "below_conduction_band_eV": 2.39}, {"charges": "+1/0", "above_valence_band_eV": 4.07, "below_conduction_band_eV": 0.69}, {"charges": "0/-1", "above_valence_band_eV": 4.61, "below_conduction_band_eV": 0.15}]}, "ground_state": {"method": "r²SCAN", "program": "our DFT code", "energy_above_hull_meV_per_atom": 0, "magnetic_order": "none"}, "notes_on_the_results": {"notes": ["VASP then ran HSE06 on seven of the defect's structures and on the perfect cell, with the atoms held. Those are the states that were stable in r²SCAN or might become so, and the hybrid hasn't tested any other charge. The valence-band top is the perfect cell's highest level, moved by r²SCAN's step from its k-point to the true top, and the gap of 4.8 eV is HSE06's by our DFT code.", "As the Fermi level rises through the gap, the defect's charge goes from +5 to +4, then +2, then +1, then 0, then −1. (+5/+4) lies 0.60 eV above the valence-band top and 4.16 eV below the conduction-band bottom. (+4/+2) lies 1.71 eV above the valence-band top and 3.06 eV below the conduction-band bottom. It takes more than one electron at once (negative U), and there the charge +3 lies 0.96 eV higher. (+2/+1) lies 2.37 eV above the valence-band top and 2.39 eV below the conduction-band bottom. (+1/0) lies 4.07 eV above the valence-band top and 0.69 eV below the conduction-band bottom. (0/−1) lies 4.61 eV above the valence-band top and 0.15 eV below the conduction-band bottom.", "Counting from the valence-band top, the study from r²SCAN's energies, in the same gap, has (+5/+4) at 0.77 eV; (+4/+2) at 2.15 eV; (+2/+1) at 2.54 eV; (+1/0) at 4.31 eV; (0/−1) at 4.62 eV.", "At a charge of +2, with one unpaired electron and 92% of the atoms' spin on two V, it has 5 O at 1.78 to 2.08 Å, and one V atom has moved 1.5 Å away from it. At a charge of +4, with one unpaired electron and 84% of the atoms' spin on two V, it has 5 O at 1.70 to 1.97 Å, and one V atom has moved 1.5 Å away from it. At a charge of +1, with four unpaired electrons and 86% of the atoms' spin on two V, it has 6 O at 1.87 to 2.17 Å, and one V atom has moved 1.7 Å away from it. At a charge of +5, it has 5 O at 1.69 to 1.88 Å, and one V atom has moved 1.6 Å away from it. At a charge of 0, with five unpaired electrons and 85% of the atoms' spin on three V, it has 6 O at 1.87 to 2.16 Å, and one V atom has moved 1.7 Å away from it.", "At a charge of 0, HSE06 leaves a force of 2.7 eV/Å, net of any in the perfect cell, on an atom, so that state might gain up to some tenths of an eV by relaxing.", "Where V has a partly filled d or f shell, its levels are less sure, since its structures and spins are r²SCAN's, and a hybrid too can misplace such a shell. At a charge of +5 the correction for the cell's size is 4.1 eV. It takes the charge as a point, and hasn't been tested here at so high a charge, so what rests on that state is less sure than usual.", "In the study in r²SCAN, the last electron at a charge of −1 is bound hardly more deeply, if at all, than one that traps itself in the perfect crystal, which gains 0.61 eV with its self-interaction avoided. So it may belong or pass to the host, and that charge may not be stable. In such a compound of V, HSE06's gap may be too wide as well as too narrow, and the levels' depths err with it."]}, "run_times": {"this_property": ["Our DFT code, r²SCAN single point (12 atoms, 60 k-points): 12 s on 4 vCPUs (Intel Xeon).", "Our DFT code, HSE06 single point with band energies (12 atoms, 45 k-points, bands at 3 k-points): 28 s on 16 vCPUs (AMD EPYC).", "Our DFT code, r²SCAN single point with band energies (12 atoms, 180 k-points, bands at 4 k-points): 15 s on 4 vCPUs (Intel Xeon).", "Our DFT code, r²SCAN DFPT Γ-point phonons, permittivity and Born charges with their ground state (12 atoms, 60 k-points, further k-points of its own for the field's response): 12 s on 16 vCPUs (AMD EPYC).", "pydefect, finite-size charge corrections, 49 runs: 2 to 4 s each on 4 vCPUs, summing to 2.5 min.", "Its runs, timed or not, include those on the perfect crystal, and the semilocal search for the defect's structures."]}}